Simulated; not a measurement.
{"series": "Responses to fields and strains: Fluorite oxides with 4 Sc on cation sites and 2 anion vacancies, in a cell of 32 formula units, as a (111) film at +2% strain", "what_changes": "the host", "about": "These values are gathered from the members' own records, and the series may have further members that aren't given here. A pair of members is compared in the methods that have both. The methods disagree on it if two put it in opposite orders, each by more than any stated margin, and it's otherwise too close to tell if one is within that margin. Signs are counted likewise. A percentage is null where the mean size is within the margin. Agreement between methods doesn't show that they're right.", "quantities": [{"quantity": "the polar phase's static permittivity normal to the film", "methods_and_checks": ["DFT, for one domain at 0 K, from structures that the learned potential PET-MAD proposed. Each functional has its own relaxations. Against measurements, the static permittivity of stress-free cells in r²SCAN+rVV10 had errors of −31 to +145% (8 values) in HfO2 and its alloys and −11 to +27% (6 values) in ZrO2 and its alloys."], "members": [{"member": "Hf0.5Zr0.5O2", "note": "In every method the polar cell lies 32 to 33% of the way from the pure phase to the tetragonal phase, so its piezoelectric constants can be far from an undistorted one's.", "r²SCAN+rVV10": 29.2, "r²SCAN": 28.1, "PBEsol": 30.1}, {"member": "HfO2", "r²SCAN+rVV10": 22.1, "r²SCAN": 22.7, "PBEsol": 23.3, "LDA": 22.6}, {"member": "ZrO2", "note": "No value in r²SCAN+rVV10. It relaxed to a structure nearer to the tetragonal phase."}], "agreement": {"margin": 0.3, "all methods": {"on_each_member's_sign": {"agree": 2, "disagree": 0}, "on_each_pair's_order": {"agree": 1, "disagree": 0}}, "r²SCAN against r²SCAN+rVV10": {"on_each_member's_sign": {"agree": 2, "disagree": 0}, "on_each_pair's_order": {"agree": 1, "disagree": 0}, "mean_difference": -0.25, "mean_absolute_difference_as_percent_of_the_mean_size": 3.3, "mean_absolute_difference_in_changes_between_members_as_percent_of_their_mean_size": 23.9}, "PBEsol against r²SCAN+rVV10": {"on_each_member's_sign": {"agree": 2, "disagree": 0}, "on_each_pair's_order": {"agree": 1, "disagree": 0}, "mean_difference": 1.05, "mean_absolute_difference_as_percent_of_the_mean_size": 4.1, "mean_absolute_difference_in_changes_between_members_as_percent_of_their_mean_size": 4.2}}}, {"quantity": "the polar phase's e33, in C/m²", "methods_and_checks": ["DFT, for one domain at 0 K, from structures that the learned potential PET-MAD proposed. Each functional has its own relaxations. Signs are for an axis along the polarisation, as counted from the fluorite structure. This quantity wasn't checked against measurements in HfO2 or ZrO2."], "members": [{"member": "Hf0.5Zr0.5O2", "note": "In every method the polar cell lies 32 to 33% of the way from the pure phase to the tetragonal phase, so its piezoelectric constants can be far from an undistorted one's.", "r²SCAN": -1.24, "PBEsol": -0.55}, {"member": "HfO2", "PBEsol": -0.46, "LDA": -0.38}, {"member": "ZrO2", "note": "No value in r²SCAN+rVV10. It relaxed to a structure nearer to the tetragonal phase."}]}, {"quantity": "the polar phase's d33 with its plane clamped, in pm/V", "methods_and_checks": ["DFT, for one domain at 0 K, from structures that the learned potential PET-MAD proposed. Each functional has its own relaxations. Signs are for an axis along the polarisation, as counted from the fluorite structure. This quantity wasn't checked against measurements in HfO2 or ZrO2."], "members": [{"member": "Hf0.5Zr0.5O2", "note": "In every method the polar cell lies 32 to 33% of the way from the pure phase to the tetragonal phase, so its piezoelectric constants can be far from an undistorted one's.", "r²SCAN": 4.97, "PBEsol": 8.03}, {"member": "HfO2", "r²SCAN": 0.19, "PBEsol": 0.52, "LDA": 1.12}, {"member": "ZrO2", "note": "No value in r²SCAN+rVV10. It relaxed to a structure nearer to the tetragonal phase."}]}, {"quantity": "the tetragonal phase's static permittivity normal to the film, with its fourfold axis at about 55° to the film's normal", "methods_and_checks": ["DFT, for one domain at 0 K, from structures that the learned potential PET-MAD proposed. Each functional has its own relaxations. Against measurements, the static permittivity of stress-free cells in r²SCAN+rVV10 had errors of −31 to +145% (8 values) in HfO2 and its alloys and −11 to +27% (6 values) in ZrO2 and its alloys."], "members": [{"member": "Hf0.5Zr0.5O2", "note": "In every method the tetragonal cell has distorted with the cell's own period, and only 33 to 43% of the Hf and Zr that could have eight bonds keep them. That can halve its permittivity.", "r²SCAN+rVV10": 26.7, "r²SCAN": 26.3, "PBEsol": 27.2, "LDA": 25.2}, {"member": "HfO2", "note": "In every method the tetragonal cell has distorted with the cell's own period, and only 24% of the Hf and Zr that could have eight bonds keep them. That can halve its permittivity.", "r²SCAN+rVV10": 22.3, "r²SCAN": 23.0, "PBEsol": 23.7, "LDA": 22.4}, {"member": "ZrO2", "note": "In every method the tetragonal cell has distorted with the cell's own period, and only 29 to 67% of the Hf and Zr that could have eight bonds keep them. That can halve its permittivity.", "r²SCAN+rVV10": 25.5, "r²SCAN": 25.8, "PBEsol": 26.6, "LDA": 25.8}], "agreement": {"margin": 0.3, "all methods": {"on_each_member's_sign": {"agree": 3, "disagree": 0}, "on_each_pair's_order": {"agree": 2, "disagree": 1}}, "r²SCAN against r²SCAN+rVV10": {"on_each_member's_sign": {"agree": 3, "disagree": 0}, "on_each_pair's_order": {"agree": 3, "disagree": 0}, "mean_difference": 0.2, "mean_absolute_difference_as_percent_of_the_mean_size": 1.9, "mean_absolute_difference_in_changes_between_members_as_percent_of_their_mean_size": 25.0}, "PBEsol against r²SCAN+rVV10": {"on_each_member's_sign": {"agree": 3, "disagree": 0}, "on_each_pair's_order": {"agree": 3, "disagree": 0}, "mean_difference": 1.0, "mean_absolute_difference_as_percent_of_the_mean_size": 4.0, "mean_absolute_difference_in_changes_between_members_as_percent_of_their_mean_size": 20.5}, "LDA against r²SCAN+rVV10": {"on_each_member's_sign": {"agree": 3, "disagree": 0}, "on_each_pair's_order": {"agree": 2, "disagree": 1}, "mean_difference": -0.367, "mean_absolute_difference_as_percent_of_the_mean_size": 2.6, "mean_absolute_difference_in_changes_between_members_as_percent_of_their_mean_size": 40.9}}}, {"quantity": "the monoclinic phase's static permittivity normal to the film, with its long axis (when stress-free) at about 55° to the film's normal, its twofold axis at about 55° to the film's normal and the normal within its obtuse angle", "methods_and_checks": ["DFT, for one domain at 0 K, from structures that the learned potential PET-MAD proposed. Each functional has its own relaxations. Against measurements, the static permittivity of stress-free cells in r²SCAN+rVV10 had errors of −31 to +145% (8 values) in HfO2 and its alloys and −11 to +27% (6 values) in ZrO2 and its alloys."], "members": [{"member": "Hf0.5Zr0.5O2", "r²SCAN+rVV10": 20.3, "r²SCAN": 20.6, "PBEsol": 21.1, "LDA": 20.1}, {"member": "HfO2", "r²SCAN+rVV10": 19.2, "r²SCAN": 19.6, "PBEsol": 20.1, "LDA": 19.1}, {"member": "ZrO2", "r²SCAN+rVV10": 21.7, "r²SCAN": 22.1, "PBEsol": 22.5, "LDA": 21.2}], "agreement": {"margin": 0.2, "all methods": {"on_each_member's_sign": {"agree": 3, "disagree": 0}, "on_each_pair's_order": {"agree": 3, "disagree": 0}}, "r²SCAN against r²SCAN+rVV10": {"on_each_member's_sign": {"agree": 3, "disagree": 0}, "on_each_pair's_order": {"agree": 3, "disagree": 0}, "mean_difference": 0.367, "mean_absolute_difference_as_percent_of_the_mean_size": 1.8, "mean_absolute_difference_in_changes_between_members_as_percent_of_their_mean_size": 4.0}, "PBEsol against r²SCAN+rVV10": {"on_each_member's_sign": {"agree": 3, "disagree": 0}, "on_each_pair's_order": {"agree": 3, "disagree": 0}, "mean_difference": 0.833, "mean_absolute_difference_as_percent_of_the_mean_size": 4.1, "mean_absolute_difference_in_changes_between_members_as_percent_of_their_mean_size": 4.0}, "LDA against r²SCAN+rVV10": {"on_each_member's_sign": {"agree": 3, "disagree": 0}, "on_each_pair's_order": {"agree": 3, "disagree": 0}, "mean_difference": -0.267, "mean_absolute_difference_as_percent_of_the_mean_size": 1.3, "mean_absolute_difference_in_changes_between_members_as_percent_of_their_mean_size": 16.0}}}]}